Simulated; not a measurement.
{"formula": "MgMn6Nb4O18", "space_group": "P3", "property": "electric field gradients and quadrupole couplings", "method": {"name": "r²SCAN+U (U = 1.7 eV on Mn)", "program": "dft", "known_error": "In our tests on 74 crystals, none a known magnet or with a U, 83 quadrupole couplings lay typically 10% from the measured ones, but small ones can be far off, and in four salts with nearly degenerate d orbitals Fe's Mössbauer splittings were mostly 1.6 to 3 times too large."}, "notes": ["The gradients are for atoms at rest. Vzz is the tensor's principal value of largest size. A coupling is the size of eQVzz/h, for the isotope's tabulated quadrupole moment Q (Stone, IAEA, INDC(NDS)-0833, 2021). A site's number counts its element's sites in the structure's order.", "The gradients are those of the magnetic state, whose order, uneven filling of the orbitals or slight distortion can give a site a gradient or an asymmetry that the structure's symmetry forbids. Where it makes a site's atoms differ, the largest is given. An NQR line leaves out the hyperfine field of that order, which would split it.", "The remaining notes are on the crystal's structure and ground state.", "In our tests on oxides of divalent Mn or Ni, the gap in r²SCAN with a U was mostly too narrow, by up to 1.8 eV.", "r²SCAN+U can choose the wrong magnetic order, or give one to a crystal that really has none."], "caution": "Some of these results are doubtful; see the notes after them.", "structure": {"cell": {"a": 5.22, "c": 14.438}, "sites": [["Mg", "1a", 0, 0, 0.0011], ["Mn", "1a", 0, 0, 0.2089], ["Mn", "1a", 0, 0, 0.6962], ["Mn", "1b", "1/3", "2/3", 0.1624], ["Mn", "1b", "1/3", "2/3", 0.3709], ["Mn", "1b", "1/3", "2/3", 0.6741], ["Mn", "1b", "1/3", "2/3", 0.8871], ["Nb", "1c", "2/3", "1/3", 0.0438], ["Nb", "1c", "2/3", "1/3", 0.338], ["Nb", "1c", "2/3", "1/3", 0.5506], ["Nb", "1c", "2/3", "1/3", 0.833], ["O", "3d", 0.0044, 0.6483, 0.7791], ["O", "3d", 0.0273, 0.3773, 0.2794], ["O", "3d", 0.3219, 0.2949, 0.1052], ["O", "3d", 0.3464, 0.0283, 0.6093], ["O", "3d", 0.3747, 0.0543, 0.9441], ["O", "3d", 0.422, 0.4076, 0.4318]], "relaxed_in": "r²SCAN+U (U = 1.7 eV on Mn)", "starting_structure": "a calculated one from the Materials Project"}, "values": {"sites": {"Mg": {"Vzz_1e21_V_per_m2": 0.82, "asymmetry": 0.0, "isotope": "25Mg", "quadrupole_coupling_size_MHz": 3.97, "highest_NQR_line_MHz": 1.19}, "Mn1": {"Vzz_1e21_V_per_m2": -0.4, "asymmetry": 0.0, "isotope": "55Mn", "quadrupole_coupling_size_MHz": 3.16, "highest_NQR_line_MHz": 0.947}, "Mn2": {"Vzz_1e21_V_per_m2": -0.42, "asymmetry": 0.0, "isotope": "55Mn", "quadrupole_coupling_size_MHz": 3.34, "highest_NQR_line_MHz": 1.0}, "Mn3": {"Vzz_1e21_V_per_m2": 2.3, "asymmetry": 0.0, "isotope": "55Mn", "quadrupole_coupling_size_MHz": 18.4, "highest_NQR_line_MHz": 5.51}, "Mn4": {"Vzz_1e21_V_per_m2": 0.28, "asymmetry": 0.0, "isotope": "55Mn", "quadrupole_coupling_size_MHz": 2.26, "highest_NQR_line_MHz": 0.678}, "Mn5": {"Vzz_1e21_V_per_m2": 1.27, "asymmetry": 0.0, "isotope": "55Mn", "quadrupole_coupling_size_MHz": 10.2, "highest_NQR_line_MHz": 3.05}, "Mn6": {"Vzz_1e21_V_per_m2": 2.82, "asymmetry": 0.0, "isotope": "55Mn", "quadrupole_coupling_size_MHz": 22.5, "highest_NQR_line_MHz": 6.74}, "Nb1": {"Vzz_1e21_V_per_m2": 2.74, "asymmetry": 0.0, "Vzz_axis": "along c", "isotope": "93Nb", "quadrupole_coupling_size_MHz": 21.2, "highest_NQR_line_MHz": 3.54}, "Nb2": {"Vzz_1e21_V_per_m2": 5.88, "asymmetry": 0.0, "Vzz_axis": "along c", "isotope": "93Nb", "quadrupole_coupling_size_MHz": 45.5, "highest_NQR_line_MHz": 7.58}, "Nb3": {"Vzz_1e21_V_per_m2": 1.93, "asymmetry": 0.0, "Vzz_axis": "along c", "isotope": "93Nb", "quadrupole_coupling_size_MHz": 14.9, "highest_NQR_line_MHz": 2.48}, "Nb4": {"Vzz_1e21_V_per_m2": 7.03, "asymmetry": 0.0, "Vzz_axis": "along c", "isotope": "93Nb", "quadrupole_coupling_size_MHz": 54.4, "highest_NQR_line_MHz": 9.07}, "O1": {"Vzz_1e21_V_per_m2": -2.7, "asymmetry": 0.82, "isotope": "17O", "quadrupole_coupling_size_MHz": 1.67, "highest_NQR_line_MHz": 0.456}, "O2": {"Vzz_1e21_V_per_m2": 3.54, "asymmetry": 0.19, "isotope": "17O", "quadrupole_coupling_size_MHz": 2.19, "highest_NQR_line_MHz": 0.652}, "O3": {"Vzz_1e21_V_per_m2": -2.71, "asymmetry": 0.35, "isotope": "17O", "quadrupole_coupling_size_MHz": 1.68, "highest_NQR_line_MHz": 0.491}, "O4": {"Vzz_1e21_V_per_m2": -2.18, "asymmetry": 0.69, "isotope": "17O", "quadrupole_coupling_size_MHz": 1.35, "highest_NQR_line_MHz": 0.376}, "O5": {"Vzz_1e21_V_per_m2": -3.04, "asymmetry": 0.49, "isotope": "17O", "quadrupole_coupling_size_MHz": 1.88, "highest_NQR_line_MHz": 0.54}, "O6": {"Vzz_1e21_V_per_m2": 8.0, "asymmetry": 0.21, "isotope": "17O", "quadrupole_coupling_size_MHz": 4.95, "highest_NQR_line_MHz": 1.47}}}, "ground_state": {"method": "r²SCAN+U", "program": "dft", "energy_above_hull_meV_per_atom": 71, "magnetic_order": "ferrimagnetic", "kind_of_order_is_decided_in_this_method": false}, "notes_on_the_results": {"notes": ["By Löwdin's projections, Nb1's d orbitals hold 3.08 electrons, and dxy + dx²−y² − (dxz + dyz)/2 − dz² is +0.03, with z along the axis of Vzz; Nb2's d orbitals hold 3.05 electrons, and dxy + dx²−y² − (dxz + dyz)/2 − dz² is +0.05, with z along the axis of Vzz; Nb4's d orbitals hold 3.10 electrons, and dxy + dx²−y² − (dxz + dyz)/2 − dz² is +0.07, with z along the axis of Vzz. These counts move charge from anions to cations, so they compare only between sites with like neighbours, and to about 0.03 electron. A positive imbalance makes Vzz more positive, but uneven p orbitals, which aren't counted, often outweigh it.", "Where the asymmetry is near 1, Vzz's sign and axis say little.", "The remaining notes are on the crystal's structure and ground state.", "The magnetic order is undecided, since the lowest states are too close to rank with confidence.", "The electrons with a U may settle in several states, and this is the lowest that a search found in this cell."]}, "run_times": {"this_property": ["r²SCAN+U single point with electric field gradients (29 atoms, 150 k-points, spin-polarised): 2.2 min on 16 vCPUs (AMD EPYC).", "r²SCAN+U single point (29 atoms, 150 k-points, spin-polarised): 2.3 min on 16 vCPUs (AMD EPYC).", "Together these used 72 vCPU-minutes."]}}